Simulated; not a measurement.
{"formula": "Cs2PuBr4Cl2", "space_group": "C2/m", "property": "magnetic ground state among collinear orders", "method": {"name": "r²SCAN+U (U = 1 eV on Pu)", "program": "dft", "known_error": "Our tests don't give its error for the magnetic order of a compound of Np or Pu, and it can choose the wrong order, or give one to a crystal that really has none."}, "notes": ["The moments are spins alone, and a site's is that within a sphere whose radius is about 0.4 of its atom's shortest bond.", "The values with spin–orbit coupling rest on a further run, with no atom moved and the spins started along c. All the others leave it out. A small change in an actinide's spin doesn't show that the coupling matters little.", "The moments on plutonium are the spins alone, without the orbital moment, which opposes the spin and is usually as large or larger. The real moments on plutonium, and their order, may be quite different, or they may vanish."], "caution": "Some of these results are doubtful; see the notes after them.", "values": {"magnetic_order": "antiferromagnetic", "kind_of_order_is_decided_in_this_method": true, "net_moment_μB_per_formula_unit": 0.0, "site_moments_μB": {"Pu": [3.91, -3.91], "Br": [0.03, -0.03]}, "with_spin_orbit": {"sizes_of_spin_moments_μB": {"Pu": 3.72}}, "without_it_on_the_same_k_points": {"sizes_of_spin_moments_μB": {"Pu": 3.91}}, "list_of_orders": [{"order": "the ground state's order (spins opposed in none of the Pu–Pu pairs at 6.32 Å and half at 7.76 Å)", "energy_meV_per_magnetic_atom": -0.5}, {"order": "spins opposed in all of the Pu–Pu pairs at 6.32 Å and half at 7.76 Å", "energy_meV_per_magnetic_atom": -0.4}, {"order": "parallel spins", "energy_meV_per_magnetic_atom": 0}, {"order": "spins opposed in all of the Pu–Pu pairs at 6.32 Å and none at 7.76 Å", "energy_meV_per_magnetic_atom": 0.1}]}, "structure": {"cell": {"a": 13.438, "b": 7.773, "c": 6.321, "beta": 91.11}, "sites": [["Cs", "4i", 0.3306, 0, 0.7418], ["Pu", "2a", 0, 0, 0], ["Br", "8j", 0.0884, 0.2522, 0.7581], ["Cl", "4i", 0.1628, 0, 0.2281]], "relaxed_in": "r²SCAN+U (U = 1 eV on Pu)", "starting_structure": "a calculated one from the Alexandria database"}, "ground_state": {"method": "r²SCAN+U", "program": "dft", "energy_above_hull_meV_per_atom": 8}, "notes_on_the_results": {"notes": ["By their coarse meshes of k-points, the list's energies can be several meV off.", "Spins are parallel out to 6.32 Å, and opposed in 2/3 of the Pu–Pu pairs at 7.77 Å and in half at 9.93 Å. The spins form alternating (110) layers, 6.7 Å apart. With its spins parallel, the net moment is 4.00 μB per formula unit, which counts the spin outside the spheres too.", "This is the lowest state found from six collinear starts. The list's distances and energies, per Pu, are from rougher runs with fewer k-points, on the structure relaxed from parallel spins. With the full k-points, and relaxed only where that promised a gain, this state lies 0.6 meV per Pu below parallel spins. Relaxing this order promised next to no gain, so its structure is the one to which the parallel start relaxed. The list leaves out further states, from +0.5 up.", "The electrons with a U may settle in several states, and this is the lowest that a search found in this cell."]}}